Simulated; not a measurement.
{"formula": "La2O3", "space_group": "R-3c", "property": "spin–orbit splittings at the band edges", "method": {"name": "r²SCAN with spin–orbit coupling", "program": "dft", "known_error": "In our tests on 11 semiconductors with no atom heavier than tellurium, r²SCAN's split-off energies were typically 5% under the measured ones (in Carrier and Wei, arXiv:cond-mat/0403409), while its gaps are usually too narrow, and its spin splittings have had only one test against measurement (Sakano et al., arXiv:1205.3005)."}, "notes": ["The bands, and so the gap, were made self-consistent with spin–orbit coupling, with no atom moved.", "The crystal has an inversion, which with time reversal keeps every level twofold, so no band's spins are split.", "Coordinates of k are in the reciprocal axes of the conventional cell.", "The remaining notes are on the crystal's structure and ground state.", "The gap in r²SCAN is typically 20 to 30% too narrow, by our tests."], "values": {"r²SCAN_gap_without_the_coupling_eV": 4.22, "r²SCAN_gap_with_the_coupling_eV": 4.21, "valence_top_at": "near k = (0, 0.56, 0.44)", "conduction_bottom_at": "Γ", "valence_spin_splitting_meV": 0, "valence_spin_splitting_coefficient_α_eV_Å": 0, "conduction_spin_splitting_meV": 0, "conduction_spin_splitting_coefficient_α_eV_Å": 0}, "measured": ["Measured on La2O3 (P-3m1): band gap 5.4 eV.", "Measured on La2O3 (P-3m1): band gap 6.0 eV (approximate)."], "structure": {"cell": {"a": 6.251, "c": 15.628}, "sites": [["La", "12c", 0, 0, 0.1374], ["O", "18e", 0.2856, 0, 0.25]], "relaxed_in": "r²SCAN", "starting_structure": "a calculated one from the Alexandria database"}, "ground_state": {"method": "r²SCAN", "program": "dft", "energy_above_hull_meV_per_atom": 51, "magnetic_order": "none"}, "notes_on_the_results": {"notes": ["Without the coupling, neither edge is a threefold level that lies clear of the other bands, so no split-off energy is given.", "The remaining notes are on the crystal's structure and ground state.", "The crystal lies 51 meV per atom above another structure of this formula, one from the Materials Project in space group P-3m1."]}, "run_times": {"this_property": ["r²SCAN+SOC single point with band energies (10 atoms, 4×4×4 k-mesh, with a search for the band edges over many further k-points): 10 s on 16 vCPUs (AMD EPYC)."]}}